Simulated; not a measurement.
{"formula": "TlMnAsI6", "space_group": "P312", "property": "refractive index and optical absorption", "method": {"name": "r²SCAN+U+rVV10 by independent particles, moved to HSE06's gap, without excitons, local fields, phonons or spin–orbit coupling", "program": "dft", "known_error": "We have no test on magnets, and in our tests on 54 other crystals with direct gaps over 1.2 eV, it missed the refractive index measured below the gap by 3% on average."}, "notes": ["In a magnet one shift for all transitions is crude, and those within an ion's own shell, which colour many such crystals, are missing. If p, d or f levels of Tl and I form a band edge, spin–orbit coupling mixes them, which can brighten a weak or forbidden transition, though not one that parity forbids.", "Spin–orbit coupling, which is left out, narrows the band gap by an estimated 0.23 eV, and may move the onsets by as much.", "The onsets share the error of HSE06's gap. In our tests on 44 magnetic insulators of 3d metals, HSE06 missed the measured gap, mostly an edge of absorption, by 0.7 eV on average, and was usually too wide.", "The remaining notes are on the crystal's structure and ground state.", "In our tests on five chlorides and bromides, the gap in r²SCAN with a U was up to 1.5 eV too narrow.", "With spin–orbit coupling a gap in r²SCAN+U+rVV10 is usually too narrow, so it needn't be nearer the real one than the gap without.", "r²SCAN+U+rVV10 can choose the wrong magnetic order, or give one to a crystal that really has none."], "caution": "Some of these results are doubtful; see the notes after them.", "structure": {"cell": {"a": 7.412, "c": 7.409}, "sites": [["Tl", "1a", 0, 0, 0], ["Mn", "1d", "1/3", "2/3", 0.5], ["As", "1f", "2/3", "1/3", 0.5], ["I", "6l", -0.003, 0.366, 0.7255]], "relaxed_in": "r²SCAN+U+rVV10 (U = 1.7 eV on Mn)", "starting_structure": "a calculated one from the Alexandria database"}, "values": {"refractive_index_at_long_wavelengths": 2.54, "electronic_permittivity": 6.47, "refractive_index_at_589_nm": 2.88, "refractive_index_at_589_nm_by_polarisation": {"across c": 2.9, "along c": 2.85}, "birefringence_at_long_wavelengths": 0.024, "birefringence_at_589_nm": 0.052, "abbe_number": null, "onset_of_direct_absorption_at_1_per_μm_eV": 2.57, "onset_above_band_gap_eV": 0.21, "onset_of_direct_absorption_at_10_per_μm_eV": 2.89, "direct_absorption_at_589_nm_per_μm": 0, "efficiency_of_an_ideal_solar_cell_0.5_μm_thick_by_direct_absorption_percent": 10.5}, "ground_state": {"method": "r²SCAN+U+rVV10", "program": "dft", "energy_above_hull_meV_per_atom": 47, "magnetic_order": "antiferromagnetic"}, "notes_on_the_results": {"notes": ["Every transition is moved up by 0.44 eV, which makes the least direct gap 2.42 eV, as in HSE06. The band gap in HSE06 is 2.36 eV, and without phonons nothing is absorbed between the two.", "The transition across r²SCAN+U+rVV10's least direct gap is weak: its Kane energy 2|p|²/m is 0.08 eV, as a mean over polarisations (0.07 across c and 0.09 along c). The first transition at that point whose mean Kane energy is 1 eV or more lies 0.49 eV higher.", "The polarisations' onsets lie close together: their spread, from where one reaches 1 per μm to where all do, is 0.06 eV.", "Up to 9 eV, the mean ε₂, smoothed by 0.1 eV, has peaks of 12 at 3.4 eV and 5.3 at 5.3 eV.", "The mean index rises by 0.4510 from 656 to 486 nm, for an Abbe number of 4.2, which doesn't count, since the crystal absorbs at or near those wavelengths.", "Sunlight (AM1.5G) offers 8.1 mA/cm² above the band gap of 2.36 eV, of which a film 500 nm thick on a mirror, with no reflection at its front, absorbs 5.6 by direct transitions. With only the radiative loss of a perfect absorber with that gap, a film's efficiency would be 10.5%.", "The order of its spins splits polarisations that the given structure makes alike, so the spread of the onsets is unsure, and the birefringence may owe something to that order.", "The remaining notes are on the crystal's structure and ground state.", "The spins lie 7.4 Å or more apart and hardly couple, so they would be paramagnetic at all but the lowest temperatures.", "The ground state's band edges weren't searched for again with spin–orbit coupling, so its gap with that may be too wide."]}, "run_times": {"this_property": ["HSE06 single point with band energies (18 atoms, 12 k-points, bands at 9 k-points, spin-polarised): 6.6 min on 32 vCPUs (Intel Xeon).", "PBEsol+U single point (18 atoms, 4 k-points, spin-polarised): 14 s on 4 vCPUs (AMD EPYC).", "HSE06 single point (18 atoms, 12 k-points, spin-polarised): 48 s on 32 vCPUs (Intel Xeon).", "r²SCAN+U+rVV10 single point with independent-particle optics (18 atoms, 90 k-points, 273 bands, k·p interpolation between the k-points, spin-polarised): 16 min on 16 vCPUs (Intel Xeon).", "r²SCAN+U+rVV10 single point with independent-particle optics (18 atoms, 90 k-points, 1 k-point for the optics, 49 empty bands, spin-polarised): 3.9 min on 16 vCPUs (Intel Xeon).", "Together these used 9.2 vCPU-hours."]}}